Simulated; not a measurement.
{"formula": "GdCr2Al20", "space_group": "Fd-3m", "property": "relaxed structure and formation energy", "method": {"name": "r²SCAN", "program": "dft", "known_error": "On magnetic metals in our tests, it missed measured formation enthalpies by 0.08 eV per atom and volumes by 2% on average. Its competing phases and elements may have used one too. Put on one zero, their energies agreed within 0.13 meV per atom in nine of ten, but about one magnetic run in fifty ended in another state."}, "notes": ["A learned potential took the relaxation's first steps, and DFT finished it. No distortion of lower symmetry was looked for, except any that an order of spins or orbitals brings, so the crystal may be unstable against one.", "The hull is built from a list of measured and predicted phases of these elements, in the same method. Most of those were relaxed by a learned potential and then loosely by DFT, which in a few left the potential's cell as it was.", "In our tests the cohesive energies of 22 transition metals missed by 0.4 eV per atom on average, and a compound carries its elements' errors in proportion.", "The states at the Fermi level are averaged over about 0.1 eV.", "A label such as Al1 counts that element's sites, in the structure's order.", "Our list of phases has no other structure of this formula, so none was compared.", "r²SCAN puts the magnetic metals Cr, Fe and Co too low in energy beside many of their compounds, so one that has been made can seem unstable, most of all where that element is among its competing phases. In our tests, the formation energies of CoSb, Co₂P, Zr₂Co, HfCo₂, FeGe, FeSi and Cr₃Si lay about 0.1 to 0.2 eV per atom above measured ones, but those of Pt's alloys with Cr or Fe (CrPt₃, FePt, FePt₃ and Fe₃Pt) lay about as far below.", "r²SCAN can give a metal moments that are too large, or that the real one lacks, and can choose the wrong order."], "values": {"formation_energy_eV_per_atom": -0.146, "energy_above_hull_meV_per_atom": 3, "cohesive_energy_eV_per_atom": 3.75, "band_gap_eV": 0.0, "states_at_fermi_level_per_eV_per_atom": 0.42, "unenhanced_sommerfeld_coefficient_mJ_per_K2_per_mol_of_atoms": 0.98, "density_g_per_cm3": 3.6, "volume_Å3_per_atom": 16.08, "magnetic_order": "ferromagnetic", "kind_of_order_is_decided_in_this_method": true, "net_moment_μB_per_formula_unit": 10.17, "dimensions_of_bonding": 3, "is_polar": false, "nearest_neighbours_Å": {"Cr–Al": 2.54, "Al–Al": 2.69, "Gd–Al": 3.11}, "neighbours": {"Gd": "16 Al (4 at 3.11 and 12 at 3.19 Å)", "Cr": "12 Al (6 at 2.54 and 6 at 2.76 Å) [icosahedron]", "Al1": "12 Al at 3.08 Å and 2 Gd at 3.11 Å", "Al2": "2 Cr at 2.54 Å and 10 Al (2 at 2.69, 4 at 2.77 and 4 at 2.81 Å)", "Al3": "10 Al at 2.69 to 3.08 Å, 1 Cr at 2.76 Å and 1 Gd at 3.19 Å"}, "lowest_mixture_of_other_formulas": [{"formula": "Al", "share_of_atoms": 0.478}, {"formula": "CrAl3", "space_group": "I4/mmm", "share_of_atoms": 0.348, "formation_energy_eV_per_atom": -0.201, "structure_is_from": "the Materials Project"}, {"formula": "GdAl3", "space_group": "P6_3/mmc", "share_of_atoms": 0.174, "formation_energy_eV_per_atom": -0.454, "structure_is_from": "the Materials Project"}], "energy_above_that_mixture_meV_per_atom": 3}, "measured": ["Measured at an unlisted temperature: a = 14.460 Å (Treadwell et al., Inorganic Chemistry, 2013; COD 4334631). The relaxed volume is 2.2% smaller. In the measured cell, the relaxed fractional coordinates put every atom within 0.03 Å of its measured place.", "Measured: volume 16.43 Å³/atom (293 K, diffraction)."], "structure": {"origin_choice": 2, "cell": {"a": 14.355}, "sites": [["Gd", "8a", 0.125, 0.125, 0.125], ["Cr", "16d", 0.5, 0.5, 0.5], ["Al", "16c", 0, 0, 0], ["Al", "48f", 0.4885, 0.125, 0.125], ["Al", "96g", 0.0584, 0.0584, 0.3264]], "relaxed_in": "r²SCAN", "before_relaxation": {"source": "a measured one from the Crystallography Open Database", "space_group": "Fd-3m", "origin_choice": 2, "cell": {"a": 14.46}, "sites": [["Gd", "8a", 0.125, 0.125, 0.125], ["Cr", "16d", 0.5, 0.5, 0.5], ["Al", "16c", 0, 0, 0], ["Al", "48f", 0.487, 0.125, 0.125], ["Al", "96g", 0.0587, 0.0587, 0.3258]]}}, "notes_on_the_results": {"notes": ["The formation energy is relative to ferromagnetic hcp Gd, antiferromagnetic bcc Cr and fcc Al.", "The relaxed crystal is itself among the listed phases, one from the Materials Project, and the Materials Project or the COD lists a sample in its space group."]}, "run_times": {"relaxation_and_ground_state": ["The learned potential PET-OMat, first guess at the structure, which DFT may not use (46 atoms): 8 s on 4 vCPUs (Intel Xeon).", "r²SCAN single point (46 atoms, 16 k-points, spin-polarised): 32 s on 4 vCPUs (AMD EPYC).", "r²SCAN single point, 13 runs (spin-polarised): from 15 s (46 atoms, 4×4×4 k-mesh, light settings) to 69 s (92 atoms, 32 k-points, light settings) on 16 vCPUs (AMD EPYC), summing to 7.3 min.", "r²SCAN relaxation (46 atoms, 4×4×4 k-mesh, spin-polarised, 4 steps): 25 s on 16 vCPUs (AMD EPYC).", "r²SCAN single point with band energies (46 atoms, 5×5×5 k-mesh, bands at 32 k-points, spin-polarised): 43 s on 16 vCPUs (AMD EPYC).", "Together these used 2.3 vCPU-hours."]}}